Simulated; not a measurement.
{"formula": "HfTiSi2As2", "space_group": "P4mm", "property": "electric field gradients and quadrupole couplings", "method": {"name": "r²SCAN", "program": "dft", "known_error": "In our tests on 74 crystals, 83 quadrupole couplings of various elements lay typically 10% from the measured ones, and within 25% four times in five, though small ones can be far off."}, "notes": ["The gradients are for atoms at rest. Vzz is the tensor's principal value of largest size. A coupling is the size of eQVzz/h, for the isotope's tabulated quadrupole moment Q (Stone, IAEA, INDC(NDS)-0833, 2021). A site's number counts its element's sites in the structure's order.", "Spin–orbit coupling is left out, which can move the gradients at and beside Hf. In our tests it moved some heavy elements' by next to nothing, and Bi's in Bi₂Se₃ by over half."], "caution": "Some of these results are doubtful; see the notes after them.", "values": {"sites": {"Hf": {"Vzz_1e21_V_per_m2": 4.69, "asymmetry": 0.0, "isotope": "177Hf", "quadrupole_coupling_size_MHz": 382, "highest_NQR_line_MHz": 81.9}, "Ti": {"Vzz_1e21_V_per_m2": -0.88, "asymmetry": 0.0, "isotope": "49Ti", "quadrupole_coupling_size_MHz": 5.26, "highest_NQR_line_MHz": 1.13}, "Si": {"Vzz_1e21_V_per_m2": -4.46, "asymmetry": 0.12}, "As1": {"Vzz_1e21_V_per_m2": 6.52, "asymmetry": 0.0, "Vzz_axis": "along c (towards a neighbouring Hf)", "isotope": "75As", "quadrupole_coupling_size_MHz": 49.0, "highest_NQR_line_MHz": 24.5}, "As2": {"Vzz_1e21_V_per_m2": 6.46, "asymmetry": 0.0, "Vzz_axis": "along c (towards a neighbouring Ti)", "isotope": "75As", "quadrupole_coupling_size_MHz": 48.6, "highest_NQR_line_MHz": 24.3}}}, "structure": {"cell": {"a": 3.525, "c": 8.058}, "sites": [["Hf", "1a", 0, 0, 0], ["Ti", "1b", 0.5, 0.5, 0.4761], ["Si", "2c", 0.5, 0, 0.7286], ["As", "1a", 0, 0, 0.3633], ["As", "1b", 0.5, 0.5, 0.1323]], "relaxed_in": "r²SCAN", "starting_structure": "a calculated one from the Open Quantum Materials Database"}, "ground_state": {"method": "r²SCAN", "program": "dft", "energy_above_hull_meV_per_atom": 45, "magnetic_order": "none"}, "notes_on_the_results": {"notes": ["By Löwdin's projections, As1's p orbital along the axis of Vzz holds 1.15 electrons, and the two across it 1.22 each on average; As2's p orbital along the axis of Vzz holds 1.18 electrons, and the two across it 1.21 each on average. These counts move charge from anions to cations, so they compare only between sites with like neighbours, and to about 0.03 electron. In our tests an imbalance of under 0.2 electron followed the gradient poorly.", "At Hf, Ti and Si, a coarser mesh of k-points may change the gradient by up to a quarter, or by 0.04 × 10²¹ V/m² where it is small."]}, "run_times": {"this_property": ["r²SCAN single point with electric field gradients (6 atoms, 3,920 k-points): 19 s on 16 vCPUs (AMD EPYC).", "r²SCAN single point with electric field gradients (6 atoms, 1,960 k-points): 36 s on 4 vCPUs (AMD EPYC).", "r²SCAN single point (6 atoms, 864 k-points): 25 s on 4 vCPUs (AMD EPYC).", "Together these used 9.1 vCPU-minutes."]}}